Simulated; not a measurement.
{"film": "amorphous SiO₂ with one OH group to six Si", "guest": "Sb", "charge": "+1", "method": "Plane-wave PAW DFT in our DFT code, at Γ, in fixed periodic cells with one added atom of the guest. Many starts were proposed by a learned potential, and r²SCAN found every structure here, with a cutoff of 330 eV, coarse grids and a held total spin. Energies are single points at those structures, with a free spin and the program's search for lower electronic states, in r²SCAN, r²SCAN+rVV10 and PBEsol at 570 eV, and in HSE06 and DD-PBE0 at 510 eV. (The cutoffs are smooth, and the program's warnings quote their upper ends, 10% higher.) Another method may prefer another site, spin or path than r²SCAN's. DD-PBE0 is PBE0 with 1/ε∞ of exact exchange, here 0.47. A full shell with a wide gap was tested for a magnetic state only in r²SCAN. There is no spin–orbit coupling, and no thermal or zero-point term. A cell's highest filled and lowest empty Kohn–Sham levels are given where they lie at the guest, shifted for its images, which can put them outside the gap.", "cells": "The film is modelled by 5 periodic cells, with no surface, which were chosen from 12 for a low energy and a wide gap. Each was built from chosen groups, with no dangling bond, by Wooten, Winer and Weaire's bond switching on our own rough springs, at a chosen 2.15 g/cm³, so its chemistry is assumed, and a deposited film has more defects. The learned potential PET-MAD-S 1.6 then relaxed each, with or without a brief anneal, and kept whichever of 60 or more local disturbances lowered it, and r²SCAN+rVV10 relaxed it to zero stress. This record uses 3 of them.", "check_against_measurements": "This film and charge haven't been checked. In the method's main check, which it missed, singly charged ions' barriers in SiO₂ and As₂Se₃ were about a quarter too low. Six looser comparisons were from 56% too low to 31% too high, and four disputed or doubtful measurements were missed by factors of 2 to 9.", "known_errors": "Cells' barriers scatter by a median 21% of their mean. A missed chain leaves a barrier too high, and a missed site too low. Searched twice as hard from another seed, 11 barriers under 2.8 eV moved by a mean of 7% (37% at worst). Higher ones are usually too high: 11 moved by a mean of 12% (39% at worst), mostly downwards. The RPA, at r²SCAN's structures, differed from 113 full shells' barriers by a mean of 4%, and VASP's r²SCAN from 14 barriers by 1%. In cells four times as large, 9 barriers at charge +1 moved by a mean of 1.4%, and 3 other saddles weren't found again. Real films have rarer and deeper traps, and other defects, than a few small cells do.", "film_alone": {"atoms_in_a_cell": {"Si": 36, "O": 75, "H": 6}, "density_g_per_cm3": 2.2, "r²SCAN_permittivity_at_Γ_as_a_median_of_three_cells": {"static": 3.94, "optical": 2.13}, "gap_at_Γ_eV": {"r²SCAN": 6.36, "r²SCAN+rVV10": 6.23, "PBEsol": 5.64, "HSE06": 7.5, "DD-PBE0": 10.59}}, "definitions": "A cell's barrier is the highest top on the lowest chain of hops found that takes the guest from its lowest site to a site at least 10 Å away, and counts from the lowest site. The search, in r²SCAN, pulled the guest from the low sites in many directions, ran elastic bands between some of them, converged the saddles that mattered, and relaxed to both sides of each. The other methods were run only at the first site and r²SCAN's one or two highest tops, so they can miss their own highest. It's that atom's own barrier, with no field and no other defect. The charge is the whole cell's, and the barrier has no correction for its images. The film's strain energy is that of its atoms as they stand, with the guest taken away, over the untouched film. Its lasting change compares the last site with the first, each emptied and relaxed. Two of the film's atoms count as bonded up to 0.33 Å over their covalent radii's sum, unless both are Si, Ge, B or P and they share two or more N, O or C neighbours. A bond is listed as broken or made only if their distance also changes by over 0.5 Å, and a metal's contacts with metals, Si or Ge aren't listed.", "this_charge's_mean_energy_over_the_stablest_at_mid-gap_eV": {"r²SCAN": 0.0, "HSE06": 0.0}, "mean_barrier_eV": {"r²SCAN": 2.59, "r²SCAN+rVV10": 2.57, "PBEsol": 2.27, "HSE06": 2.63, "DD-PBE0": 2.85}, "methods_spread_percent_of_r²SCAN's": 22, "methods_agree_on_the_cells'_order": true, "rates": {"about": "log₁₀ of the rate a second of such a move, from each method's mean barrier, with an assumed prefactor of 10¹³ a second, no field, and the film and the charge unchanged. An error of 0.2 eV is 1.5 powers of ten at 400 °C.", "100 °C": {"r²SCAN": -22.0, "r²SCAN+rVV10": -21.7, "PBEsol": -17.7, "HSE06": -22.5, "DD-PBE0": -25.5, "r²SCAN's_slowest_and_fastest_cells": [-25.8, -18.5]}, "400 °C": {"r²SCAN": -6.4, "r²SCAN+rVV10": -6.2, "PBEsol": -4.0, "HSE06": -6.7, "DD-PBE0": -8.3, "r²SCAN's_slowest_and_fastest_cells": [-8.5, -4.5]}}, "by_cell": {"cell 1": {"search": "10 paths that a learned potential proposed, 275 pulls (31 of them drawing together atoms of the film that had lost a bond) and 14 bands met 161 sites and 47 converged saddles, in 13,924 force calls, of which the last 4,027 gained little or nothing.", "barrier_eV": {"r²SCAN": 2.57, "r²SCAN+rVV10": 2.56, "PBEsol": 2.27, "HSE06": 2.57, "DD-PBE0": 2.76}, "r²SCAN": {"lowest_site": {"film's_bonds_changed": {"broken": {"O–H": 1}}, "neighbours_Å": "H 1.72, O 1.94, O 2.19", "guest's_Bader_charge_e": 1.76, "cell's_moment_μB": 0, "highest_filled_level": {"over_the_film's_valence_edge_eV": -0.33, "share_on_the_guest": 0.31}, "lowest_empty_level": {"over_the_film's_valence_edge_eV": 4.04, "share_on_the_guest": 0.5}, "film's_strain_energy_eV": 6.26, "atoms_within_3.6_Å_of_the_guest_xyz": "H -1.15 -0.41 -1.20; O -0.36 -1.53 1.14; O -1.72 0.89 1.03; H -1.66 1.85 1.32; O 1.33 -2.08 -1.41; O 2.76 0.81 1.26; Si -1.77 -2.14 1.68; Si -3.22 0.19 0.75; O 0.52 1.98 2.68; O -2.97 -1.39 0.87; H 3.02 1.47 0.60; O 0.87 3.08 -1.33; O -1.17 -2.91 -1.70"}, "highest_top": {"distance_from_the_lowest_site_Å": 0.5, "film's_bonds_changed_since_then": {"made": {"O–H": 1}}, "neighbours_Å": "H 1.85, O 2.15", "guest's_Bader_charge_e": 1.09, "cell's_moment_μB": 0, "highest_filled_level": {"over_the_film's_valence_edge_eV": 1.84, "share_on_the_guest": 0.45}, "lowest_empty_level": {"over_the_film's_valence_edge_eV": 3.45, "share_on_the_guest": 0.55}, "film's_strain_energy_eV": 2.4, "atoms_within_3.6_Å_of_the_guest_xyz": "H -0.70 -1.71 -0.10; O -1.67 0.51 1.25; O -0.29 -1.93 1.06; H -1.62 1.46 1.58; O 2.83 0.27 1.20; O 1.11 2.71 -1.31; Si -3.14 -0.24 0.92; O 1.59 -2.57 -1.39; H 3.14 0.98 0.62; O 0.76 1.61 2.85; Si -1.63 -2.58 1.78; O -3.49 0.12 -0.58; O -0.80 1.89 -2.92; O -2.90 -1.83 1.08; O -1.45 3.20 -0.79"}, "hops": [{"top_eV": 2.57, "neighbours_at_the_top_Å": "H 1.85, O 2.15", "next_site_eV": 1.22, "neighbours_there_Å": "O 2.23, O 2.31", "guest_moves_Å": 0.5, "film's_largest_move_Å": 3.5}, {"top_eV": 2.16, "top_is": "the highest point of a pull or a band, as no saddle converged", "neighbours_at_the_top_Å": "O 2.07, O 2.50", "next_site_eV": 1.32, "neighbours_there_Å": "O 2.25, O 2.39", "guest_moves_Å": 1.4, "film's_largest_move_Å": 1.8}, {"top_eV": 1.59, "neighbours_at_the_top_Å": "O 2.31, O 2.65", "next_site_eV": 1.65, "neighbours_there_Å": "O 2.36, O 2.43", "guest_moves_Å": 3.7, "film's_largest_move_Å": 0.4, "lesser_sites_passed": 1}, {"top_eV": 1.78, "neighbours_at_the_top_Å": "O 2.28, O 2.39", "next_site_eV": 1.66, "neighbours_there_Å": "O 2.30, O 2.36", "guest_moves_Å": 4.8, "film's_largest_move_Å": 0.4, "lesser_sites_passed": 2}, {"top_eV": 1.21, "neighbours_at_the_top_Å": "O 2.42, O 2.44", "next_site_eV": 1.71, "neighbours_there_Å": "O 2.37, O 2.40, O 2.64", "guest_moves_Å": 3.5, "film's_largest_move_Å": 1.1, "lesser_sites_passed": 3}, {"top_eV": 1.48, "top_is": "a site with next to no barrier beside it", "neighbours_at_the_top_Å": "O 2.39, O 2.42", "next_site_eV": 1.48, "neighbours_there_Å": "O 2.39, O 2.42", "guest_moves_Å": 0.8, "film's_largest_move_Å": 0.8}], "film's_bonds_changed_at_the_end": {"made": {"O–H": 1}}, "lasting_change_in_the_film_eV": -0.16}}, "cell 2": {"search": "12 paths that a learned potential proposed, 398 pulls (19 of them drawing together atoms of the film that had lost a bond) and 14 bands met 163 sites and 54 converged saddles, in 15,166 force calls, of which the last 3,981 gained little or nothing.", "barrier_eV": {"r²SCAN": 2.33, "r²SCAN+rVV10": 2.33, "PBEsol": 2.08, "HSE06": 2.33, "DD-PBE0": 2.57}, "r²SCAN": {"lowest_site": {"film's_bonds_changed": {"broken": {"O–H": 2}, "made": {"O–H": 1}}, "neighbours_Å": "H 1.72, O 1.94, O 2.33, O 2.47", "guest's_Bader_charge_e": 1.75, "cell's_moment_μB": 0, "highest_filled_level": {"over_the_film's_valence_edge_eV": -0.66, "share_on_the_guest": 0.35}, "lowest_empty_level": {"over_the_film's_valence_edge_eV": 4.47, "share_on_the_guest": 0.45}, "film's_strain_energy_eV": 6.16, "atoms_within_3.6_Å_of_the_guest_xyz": "H 0.22 0.82 -1.49; O 1.84 -0.55 0.26; O -0.44 -1.76 -1.46; O 0.57 2.23 0.90; H -0.40 -1.54 -2.40; Si 3.17 -0.52 -0.65; O 2.85 0.41 -1.93; O 0.55 -3.44 0.21; Si -0.60 2.90 1.91; O -2.22 -0.61 2.71; O -1.23 1.77 2.84; Si -0.42 -3.40 -1.05"}, "highest_top": {"distance_from_the_lowest_site_Å": 0.7, "film's_bonds_changed_since_then": {"broken": {"O–H": 1}, "made": {"O–H": 1}}, "neighbours_Å": "H 1.82, O 2.24, O 2.58", "guest's_Bader_charge_e": 1.16, "cell's_moment_μB": 0, "highest_filled_level": {"over_the_film's_valence_edge_eV": 1.41, "share_on_the_guest": 0.43}, "lowest_empty_level": {"over_the_film's_valence_edge_eV": 3.6, "share_on_the_guest": 0.57}, "film's_strain_energy_eV": 2.42, "atoms_within_3.6_Å_of_the_guest_xyz": "H -1.04 -1.42 0.47; O -0.66 -2.00 -0.67; O 1.88 -0.89 0.84; O 0.67 1.98 1.52; H 1.81 -1.51 1.60; O 2.92 0.10 -1.28; Si 3.31 -0.85 -0.05; O 2.24 2.60 -0.56"}, "hops": [{"top_eV": 2.02, "neighbours_at_the_top_Å": "H 1.67, O 1.91", "next_site_eV": 0.09, "neighbours_there_Å": "H 1.70, O 1.95, O 2.31, O 2.50", "guest_moves_Å": 0.6, "film's_largest_move_Å": 2.8, "lesser_sites_passed": 2}, {"top_eV": 1.08, "neighbours_at_the_top_Å": "H 1.70, O 2.10, O 2.12, H 2.17, O 2.53", "next_site_eV": 0.04, "neighbours_there_Å": "H 1.71, O 1.94, O 2.23", "guest_moves_Å": 0.4, "film's_largest_move_Å": 4.2}, {"top_eV": 2.33, "neighbours_at_the_top_Å": "H 1.82, O 2.24, O 2.58", "next_site_eV": 1.12, "neighbours_there_Å": "O 2.25, O 2.32, O 2.57", "guest_moves_Å": 0.4, "film's_largest_move_Å": 3.6, "lesser_sites_passed": 1}, {"top_eV": 1.46, "neighbours_at_the_top_Å": "O 2.29", "next_site_eV": 1.4, "neighbours_there_Å": "O 2.32, O 2.47, O 2.48, O 2.61", "guest_moves_Å": 5.6, "film's_largest_move_Å": 1.4, "lesser_sites_passed": 2}, {"top_eV": 1.84, "neighbours_at_the_top_Å": "O 2.17", "next_site_eV": 1.49, "neighbours_there_Å": "O 2.27, O 2.40", "guest_moves_Å": 2.4, "film's_largest_move_Å": 1.7}, {"top_eV": 2.17, "neighbours_at_the_top_Å": "O 2.32, O 2.42, O 2.52", "next_site_eV": 1.59, "neighbours_there_Å": "O 2.46, O 2.51, O 2.53, O 2.60", "guest_moves_Å": 4.5, "film's_largest_move_Å": 1.7, "lesser_sites_passed": 6}], "film's_bonds_changed_at_the_end": {"broken": {"O–H": 1}, "made": {"O–H": 2}}, "lasting_change_in_the_film_eV": -0.16}}, "cell 3": {"search": "8 paths that a learned potential proposed, 721 pulls (51 of them drawing together atoms of the film that had lost a bond) and 17 bands met 336 sites and 63 converged saddles, in 32,180 force calls, of which the last 7,637 gained little or nothing.", "barrier_eV": {"r²SCAN": 2.88, "r²SCAN+rVV10": 2.81, "PBEsol": 2.46, "HSE06": 2.97, "DD-PBE0": 3.22}, "r²SCAN": {"lowest_site": {"film's_bonds_changed": {"broken": {"Si–O": 1, "O–H": 3}, "made": {"Si–O": 1, "O–H": 2}}, "neighbours_Å": "H 1.72, O 1.94, O 2.36, O 2.37", "guest's_Bader_charge_e": 1.79, "cell's_moment_μB": 0, "highest_filled_level": {"over_the_film's_valence_edge_eV": -0.2, "share_on_the_guest": 0.35}, "lowest_empty_level": {"over_the_film's_valence_edge_eV": 4.77, "share_on_the_guest": 0.46}, "film's_strain_energy_eV": 6.01, "atoms_within_3.6_Å_of_the_guest_xyz": "H 0.35 -0.29 -1.66; O 1.27 -1.25 0.76; O 1.99 1.23 -0.27; O -1.31 -1.94 -0.37; H -0.94 -2.51 -1.07; H 2.50 1.35 0.55; O -1.59 -1.51 2.08; O -0.37 2.90 -1.02; Si 2.85 -1.45 1.01; Si -1.97 -2.64 0.99; O -2.30 2.52 0.62"}, "highest_top": {"distance_from_the_lowest_site_Å": 5.1, "film's_bonds_changed_since_then": {"broken": {"O–H": 1}, "made": {"O–H": 1}}, "neighbours_Å": "H 1.84, O 2.35, O 2.37, O 2.58", "guest's_Bader_charge_e": 1.16, "cell's_moment_μB": 0, "highest_filled_level": {"over_the_film's_valence_edge_eV": 1.49, "share_on_the_guest": 0.42}, "lowest_empty_level": {"over_the_film's_valence_edge_eV": 3.28, "share_on_the_guest": 0.54}, "film's_strain_energy_eV": 2.49, "atoms_within_3.6_Å_of_the_guest_xyz": "H -1.64 0.82 0.17; O 1.87 1.41 -0.22; O -1.28 -1.49 1.33; O -2.33 0.15 -0.77; O -0.57 1.38 -2.11; H 1.92 2.16 0.41; Si -1.95 0.46 -2.32; O -1.39 -2.54 -1.03; O -0.19 3.11 -0.17; O 1.14 1.22 2.90; Si -2.22 -2.50 0.35; Si -1.73 -0.98 2.85; Si -0.42 2.99 -1.76; O 2.84 -0.07 -2.04; O -1.52 -0.91 -3.08"}, "hops": [{"top_eV": 2.6, "top_is": "the highest point of a pull or a band, as no saddle converged", "neighbours_at_the_top_Å": "H 1.74, O 2.06, O 2.34, O 2.46, O 2.51", "next_site_eV": 1.03, "neighbours_there_Å": "H 1.70, O 1.96, O 2.41, O 2.42", "guest_moves_Å": 1.6, "film's_largest_move_Å": 3.0}, {"top_eV": 1.83, "neighbours_at_the_top_Å": "H 1.70, O 1.93, O 2.52", "next_site_eV": 0.14, "neighbours_there_Å": "H 1.70, O 1.95, O 2.34, O 2.38", "guest_moves_Å": 1.2, "film's_largest_move_Å": 3.9}, {"top_eV": 1.59, "neighbours_at_the_top_Å": "H 1.70, O 1.94, O 2.29", "next_site_eV": 0.54, "neighbours_there_Å": "H 1.72, O 1.95, O 2.18, O 2.61", "guest_moves_Å": 2.0, "film's_largest_move_Å": 3.4, "lesser_sites_passed": 3}, {"top_eV": 1.72, "neighbours_at_the_top_Å": "H 1.69, O 1.97, O 2.17", "next_site_eV": 0.87, "neighbours_there_Å": "H 1.69, O 2.01, O 2.23, O 2.47", "guest_moves_Å": 4.2, "film's_largest_move_Å": 5.7, "lesser_sites_passed": 1}, {"top_eV": 2.88, "neighbours_at_the_top_Å": "H 1.84, O 2.35, O 2.37, O 2.58", "next_site_eV": 1.8, "neighbours_there_Å": "O 2.34, O 2.36", "guest_moves_Å": 1.8, "film's_largest_move_Å": 3.0, "lesser_sites_passed": 2}, {"top_eV": 2.28, "neighbours_at_the_top_Å": "O 2.37, O 2.51, O 2.62", "next_site_eV": 2.17, "neighbours_there_Å": "O 2.34, O 2.37, O 2.40", "guest_moves_Å": 4.8, "film's_largest_move_Å": 1.2, "lesser_sites_passed": 1}], "film's_bonds_changed_at_the_end": {"broken": {"O–H": 1}, "made": {"O–H": 2}}, "lasting_change_in_the_film_eV": 0.0}}}, "doubts": ["Some of these results are doubtful; see the notes after them."], "notes_on_the_results": {"doubts": ["In the single step over the highest top in cell 1, one of the film's atoms moves 3.5 Å, and the guest only 0.5 Å. That may be what frees the guest, or a lower chain may avoid it.", "In the single step over the highest top in cell 2, one of the film's atoms moves 3.6 Å, and the guest only 0.4 Å. That may be what frees the guest, or a lower chain may avoid it.", "In the single step over the highest top in cell 3, one of the film's atoms moves 2.9 Å, and the guest only 0.3 Å. That may be what frees the guest, or a lower chain may avoid it."]}, "run_times": ["further relaxations at one charge, in r²SCAN at the searches' cutoff, in our DFT code, 3 runs (118 atoms): 83 to 97 s each on one H100.", "a stretch of the search for hops, in r²SCAN at the searches' cutoff, in our DFT code, 6 runs (118 atoms): 320 to 3,010 s each on one H100.", "searches for saddles and their ends with a learned potential, and not DFT, 6 runs (118 atoms): 340 to 410 s each on one shared H100.", "saddles from proposed paths, in r²SCAN at the searches' cutoff, in our DFT code, 3 runs (118 atoms): 188 to 289 s each on one H100.", "bands that could complete a lower chain, in r²SCAN at the searches' cutoff, in our DFT code (118 atoms): 84 s on one H100.", "single points in r²SCAN, with the search for lower states, in our DFT code, 12 runs (117 to 118 atoms): 127 to 2,183 s each on 8 vCPUs (AMD EPYC 9755).", "single points in r²SCAN, then r²SCAN+rVV10, then PBEsol, with the search for lower states, in our DFT code, 7 runs (118 atoms): 132 to 732 s each on 8 vCPUs (AMD EPYC 9755).", "single points in HSE06, then DD-PBE0, with the search for lower states, in our DFT code, 7 runs (118 atoms): 29 to 42 s each on one H100.", "relaxations of the film with the guest taken out, in r²SCAN at the searches' cutoff, in our DFT code, 3 runs (117 atoms): 354 to 456 s each on 4 vCPUs (AMD EPYC 9755)."]}